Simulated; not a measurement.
{"formula": "BiGaO3", "space_group": "P4mm", "property": "elastic stiffness", "method": {"name": "r²SCAN, from the stresses under small strains with the atoms relaxed, at 0 K", "program": "dft", "known_error": "In our tests of r²SCAN on semiconductors and insulators without moments, the bulk modulus was typically 6% from the measured one (167 crystals), and the shear modulus 4%, mostly too high (57)."}, "notes": ["The values leave out spin–orbit coupling.", "The remaining notes are on the crystal's structure and ground state.", "With spin–orbit coupling a gap in r²SCAN is usually too narrow, so it needn't be nearer the real one than the gap without."], "caution": "Some of these results are doubtful; see the notes after them.", "values": {"bulk_modulus_GPa": null, "shear_modulus_GPa": null, "young_modulus_GPa": null, "poisson_ratio": null, "elastically_stable": null, "elastic_constants_GPa": null, "density_g_per_cm3": 8.46}, "structure": {"cell": {"a": 3.675, "c": 4.746}, "sites": [["Bi", "1a", 0, 0, 0], ["Ga", "1b", 0.5, 0.5, 0.4394], ["O", "1b", 0.5, 0.5, 0.8218], ["O", "2c", 0.5, 0, 0.2947]], "relaxed_in": "r²SCAN", "starting_structure": "a calculated one from the Open Quantum Materials Database"}, "ground_state": {"method": "r²SCAN", "program": "dft", "energy_above_hull_meV_per_atom": 35, "magnetic_order": "none"}, "notes_on_the_results": {"notes": ["Two cells with opposite strains lie on average 1.54 meV per atom lower than they would if their stress were linear in the strain, so the stresses give no reliable elastic constants. That happens where the structure is a shallow saddle at 0 K, so that a small strain of either sign tips its atoms off their places.", "A linear fit to the stresses all the same gives, in GPa, C₁₁ = 233, C₁₂ = 132, C₁₃ = 65.7, C₃₃ = 129, C₄₄ = −94.4, C₆₆ = 115 (atoms relaxed under strains of about 1%, x along a and y in the plane of a and b). By those the crystal would be mechanically unstable. These numbers may be far off, and don't count as results.", "The remaining notes are on the crystal's structure and ground state.", "Another structure of this formula, a measured one (COD 4002370) in space group Pcca, lies 19 meV per atom below the crystal.", "Without spin–orbit coupling, a wide gap in r²SCAN of an oxide of Bi is typically within about 10% of the measured edge of absorption."]}, "run_times": {"this_property": ["r²SCAN relaxation in a fixed cell for the elastic constants, 5 runs (5 atoms, 256 k-points): from 5 s (1 step) to 23 s (6 steps) on 4 vCPUs (AMD EPYC), summing to 68 s."]}}